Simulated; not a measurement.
{"formula": "BaSbO2Cl", "space_group": "Cmcm", "property": "point defect", "of": {"defect": "N on O's site"}, "method": {"name": "DD-RSH-CAM supercell at one k-point, with the atoms held where r²SCAN left them after a search in PBEsol, and corrected for its size", "program": "VASP 6.6.1, with our DFT code for the band gap and the permittivities, and pydefect 0.10.1 for the correction", "known_error": "Four deep acceptors' levels were 0.4 to 1.2 eV deeper than measured."}, "notes": ["Charges from +1 to −1 were calculated, in a supercell of 60 atoms whose images lie 11.1 Å apart. There, at one mean-value k-point, away from Γ, VASP relaxed nine defect structures with PBEsol, and then, with r²SCAN, the best at each charge that the defect held. A relaxation stops, often at its first step in the second functional, once it is predicted to gain under 4 meV more in the first or 8 meV in the second, and that gain is counted. One that runs out of steps may have up to 50 meV left. The size correction (after Kumagai and Oba) uses a static permittivity of 9.1 to 12.3 by axis.", "Only the nearest neighbours are listed, so longer bonds may be left out.", "In our tests on nine oxides of Zn, Cd or main-group metals, DD-RSH-CAM's gap was always wider than the measured one, by 0.7 eV on average. So this gap may be too wide, and levels may lie nearer one edge or both than is given.", "The remaining notes are on the crystal's structure and ground state.", "The gap in r²SCAN is typically 20 to 30% too narrow, by our tests."], "caution": "Some of these results are doubtful; see the notes after them.", "structure": {"cell": {"a": 5.88, "b": 12.924, "c": 5.544}, "sites": [["Ba", "4c", 0, 0.1278, 0.25], ["Sb", "4c", 0, 0.4311, 0.25], ["O", "8e", 0.2837, 0, 0], ["Cl", "4c", 0, 0.7518, 0.25]], "relaxed_in": "r²SCAN", "starting_structure": "a measured one from the Crystallography Open Database"}, "values": {"host_band_gap_eV": 5.08, "stable_charges": [0, -1], "further_charges_may_be_stable": true, "transition_levels": [{"charges": "0/-1", "above_valence_band_eV": 2.08, "below_conduction_band_eV": 3.0}]}, "ground_state": {"method": "r²SCAN", "program": "our DFT code", "energy_above_hull_meV_per_atom": 0, "magnetic_order": "none"}, "notes_on_the_results": {"notes": ["VASP then ran DD-RSH-CAM on three of the defect's structures and on the perfect cell, with the atoms held. Those are the states that were stable in r²SCAN or might become so, and the hybrid hasn't tested any other charge. The valence-band top is the perfect cell's highest level, moved by r²SCAN's step from its k-point to the true top, and the gap of 5.1 eV is DD-RSH-CAM's by our DFT code. These values leave out spin–orbit coupling, which narrows the ground state's gap by 0.02 eV. DD-RSH-CAM's share of exact exchange falls from 100% at short range to 27% at long range, which is the inverse of the crystal's electronic permittivity, and is half way between at 0.4 Å.", "As the Fermi level rises through the gap, the defect's charge goes from 0 to −1. (0/−1) lies 2.08 eV above the valence-band top and 3.00 eV below the conduction-band bottom. No positive state was found to be stable in the gap (but no starting structure put a second hole into the first one's distortion).", "Counting from the valence-band top, the study from r²SCAN's energies, in HSE06's gap of 4.0 eV, has (0/−1) at 1.57 eV. That puts (0/−1) 2.41 eV below HSE06's conduction-band bottom. That study's energy at a charge of 0 isn't plain r²SCAN's, whose self-interaction tends to spread a carrier. The trapped hole's energy is taken from its orbital, as calculated in the same structure without that carrier.", "At a charge of −1, it has 2 Sb at 2.03 Å and 2 Ba at 2.69 Å, where O had 2 Sb at 2.08 Å and 2 Ba at 2.73 Å. At a charge of 0, with one unpaired electron and 53% of the atoms' spin on one N, it has 2 Sb at 2.03 Å and 2 Ba at 2.75 Å, where O had 2 Sb at 2.08 Å and 2 Ba at 2.73 Å.", "At a charge of −1, DD-RSH-CAM leaves a force of 1.0 eV/Å, net of any in the perfect cell, on an atom, so that state might gain up to some tenths of an eV by relaxing. With self-interaction taken out, the study in r²SCAN traps a hole 1.57 eV from the valence-band top, at a charge of 0. Methods can differ by half an eV or more on such a carrier, even on one structure."]}, "run_times": {"this_property": ["Our DFT code, r²SCAN DFPT permittivity and Born charges with their ground state (10 atoms, 48 k-points, further k-points of its own for the field's response): 14 s on 16 vCPUs (AMD EPYC).", "Our DFT code, RPA@r²SCAN dielectric matrix at one q-point with its ground state (10 atoms, 4 k-points, 879 empty bands, 150 eV screening cutoff): 29 s on 16 vCPUs (Intel Xeon).", "Our DFT code, DD-RSH-CAM single point (10 atoms, 36 k-points): 45 s on 16 vCPUs (Intel Xeon).", "Our DFT code, DD-RSH-CAM's screened stand-in single point with band energies (10 atoms, 36 k-points, bands at 3 k-points): 38 s on 16 vCPUs (AMD EPYC).", "Our DFT code, r²SCAN single point (10 atoms, 48 k-points): 7 s on 4 vCPUs (AMD EPYC).", "Our DFT code, HSE06 single point with band energies (10 atoms, 36 k-points, bands at 3 k-points): 43 s on 16 vCPUs (AMD EPYC).", "Our DFT code, r²SCAN single point with band energies (10 atoms, 90 k-points, bands at 4 k-points): 10 s on 4 vCPUs (AMD EPYC).", "Our DFT code, r²SCAN DFPT Γ-point phonons, permittivity and Born charges with their ground state (10 atoms, 48 k-points, further k-points of its own for the field's response): 26 s on 16 vCPUs (AMD EPYC).", "pydefect, finite-size charge corrections, 14 runs: 2 to 3 s each on 4 vCPUs, summing to 32 s.", "Its runs, timed or not, include those on the perfect crystal, and the semilocal search for the defect's structures."]}}